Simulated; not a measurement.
{"formula": "Ga2SbAs", "space_group": "I-42d", "property": "point defect", "of": {"defect": "interstitial H"}, "method": {"name": "DD-RSH-CAM supercell at one k-point, with the atoms held where r²SCAN+rVV10 left them after a search in PBEsol, and corrected for its size", "program": "Our DFT code for the hybrid's energies, with VASP 6.6.1 for the search and the defect's orbitals, our DFT code for the band gap and the permittivities, and pydefect 0.10.1 for the correction", "known_error": "Hydrogen's levels were 0.13 eV from measured ones on average in eight semiconductors. Those checks against measurement, and any on this hybrid's levels in the notes, took its energies from VASP, and weren't repeated with our DFT code's, which are used here."}, "notes": ["Charges from +1 to −3 were calculated, in a supercell of 48 atoms whose images lie 11.0 Å apart. There, at one mean-value k-point, away from Γ, VASP relaxed 17 defect structures with PBEsol, and then, with r²SCAN+rVV10, the best at each charge that the defect held. A relaxation stops, often at its first step in the second functional, once it is predicted to gain under 4 meV more in the first or 8 meV in the second, and that gain is counted. One that runs out of steps may have up to 50 meV left. The size correction (after Kumagai and Oba) uses a static permittivity of 15.0 to 15.2 by axis.", "Only its likeliest places were calculated, so a lower one may have been missed. Only the nearest neighbours are listed, so longer bonds may be left out.", "The remaining notes are on the crystal's structure and ground state.", "Without spin–orbit coupling, a narrow gap in r²SCAN+rVV10 of a compound of Sb, Te, Hg or Tl can be too wide as well as too narrow.", "With spin–orbit coupling a gap in r²SCAN+rVV10 is usually too narrow, so it needn't be nearer the real one than the gap without."], "values": {"host_band_gap_eV": 1.21, "stable_charges": [1, -1], "transition_levels": [{"charges": "+1/-1", "above_valence_band_eV": 0.58, "below_conduction_band_eV": 0.63}]}, "structure": {"cell": {"a": 5.88, "c": 11.717}, "sites": [["Ga", "8d", 0.2749, 0.25, 0.125], ["Sb", "4a", 0, 0, 0], ["As", "4b", 0, 0, 0.5]], "relaxed_in": "r²SCAN+rVV10", "starting_structure": "a calculated one from the Alexandria database"}, "ground_state": {"method": "r²SCAN+rVV10", "program": "our DFT code", "energy_above_hull_meV_per_atom": 17, "magnetic_order": "none"}, "notes_on_the_results": {"notes": ["VASP then ran DD-RSH-CAM on three of the defect's structures and on the perfect cell, with the atoms held. Those are the states that were stable in r²SCAN or might become so, and the hybrid hasn't tested any other charge. The valence-band top is the perfect cell's highest level, moved by r²SCAN's step from its k-point to the true top, and the gap of 1.2 eV is DD-RSH-CAM's by our DFT code. These values leave out spin–orbit coupling, which narrows the ground state's gap by 0.15 eV. DD-RSH-CAM's share of exact exchange falls from 100% at short range to 7% at long range, which is the inverse of the crystal's electronic permittivity, and is half way between at 0.4 Å. Our DFT code then ran each of VASP's DD-RSH-CAM supercells again, with its own PAW files, starting from VASP's spins, and sought no other spin. The hybrid's energies and forces, the potentials for its size corrections and the perfect cell's levels are all our DFT code's. VASP's runs give only the shapes and heights of the defect's orbitals, which decide whether a state counts, and the atoms' shares of the spin.", "As the Fermi level rises through the gap, the defect's charge goes from +1 to −1. (+1/−1) lies 0.58 eV above the valence-band top and 0.63 eV below the conduction-band bottom. It takes more than one electron at once (negative U), and there the charge 0 lies 0.50 eV higher.", "Counting from the valence-band top, the study from r²SCAN+rVV10's energies, in HSE06's gap of 1.1 eV, has (+1/−1) at 0.50 eV. That puts (+1/−1) 0.57 eV below HSE06's conduction-band bottom.", "At a charge of +1, it has 1 As at 1.52 Å. At a charge of −1, it has 2 Ga at 1.80 to 1.84 Å."]}, "run_times": {"this_property": ["Our DFT code, r²SCAN DFPT permittivity and Born charges with their ground state (8 atoms, 200 k-points, further k-points of its own for the field's response): 61 s on 16 vCPUs (AMD EPYC).", "Our DFT code, RPA@r²SCAN dielectric matrix at one q-point with its ground state (8 atoms, 4 k-points, 845 empty bands, 150 eV screening cutoff): 19 s on 16 vCPUs (AMD EPYC).", "Our DFT code, DD-RSH-CAM single point (8 atoms, 75 k-points): 25 s on 16 vCPUs (AMD EPYC).", "Our DFT code, DD-RSH-CAM's screened stand-in single point with band energies (8 atoms, 75 k-points, bands at 3 k-points): 49 s on 16 vCPUs (AMD EPYC).", "Our DFT code, r²SCAN single point, 2 runs (8 atoms): 12 s (200 k-points) and 13 s (75 k-points) on 4 vCPUs.", "Our DFT code, r²SCAN single point with band energies, 3 runs (8 atoms): from 8 s (5×5×5 k-mesh, bands at 4 k-points) to 15 s (147 k-points, bands at 3 k-points) on 4 vCPUs (Intel Xeon), summing to 37 s.", "Our DFT code, HSE06 single point with band energies (8 atoms, 75 k-points, bands at 2 k-points): 61 s on 16 vCPUs (AMD EPYC).", "Our DFT code, r²SCAN DFPT Γ-point phonons, permittivity and Born charges with their ground state (8 atoms, 200 k-points, further k-points of its own for the field's response): 78 s on 16 vCPUs (AMD EPYC).", "pydefect, finite-size charge corrections, 23 runs: 2 to 4 s each on 4 vCPUs, summing to 60 s.", "Our DFT code, DD-RSH-CAM single point of a supercell, 4 runs (1 k-point): from 3.1 min (49 atoms) to 18 min (49 atoms, spin-polarised) on 4 vCPUs (Intel Xeon), summing to 45 min.", "Its runs, timed or not, include those on the perfect crystal, and the semilocal search for the defect's structures."]}}